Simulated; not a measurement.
{"series": "Mo on Si's site in Si, at each charge, as a scatterer of heat", "what_changes": "the charge", "about": "These values are gathered from the members' own records, and the series may have further members that aren't given here. A pair of members is compared in the methods that have both. The methods disagree on it if two put it in opposite orders, each by more than any stated margin, and it's otherwise too close to tell if one is within that margin. Signs are counted likewise. A percentage is null where the mean size is within the margin. Agreement between methods doesn't show that they're right.", "quantities": [{"quantity": "the thermal resistivity that 1e20 defects per cm³ add at 300 K, in m K/kW", "methods_and_checks": ["Each value is from VASP's force constants in that method, our T-matrix for one defect, and phono3py's Boltzmann equation, with our own sum over the three lowest branches. HSE06 and PBEsol take part of their force constants from r²SCAN, so the three aren't independent. Scattering by free carriers is left out, and for dopants that give them the measured added resistivity is typically four times r²SCAN's. For other impurities r²SCAN's is typically off by a factor of 1.6, either way. Both missed our pass mark of 1.5. Defects nearly always lower the conductivity, so the tally of signs says little here."], "members": [{"member": "a charge of 0", "r²SCAN": 8.49, "HSE06": 8.39, "PBEsol": 10.3}, {"member": "a charge of −1", "note": "It's rough in HSE06, for a reason that its own record gives.", "r²SCAN": 8.39, "HSE06": 8.03}], "agreement": {"all methods": {"on_each_member's_sign": {"agree": 2, "disagree": 0}, "on_each_pair's_order": {"agree": 1, "disagree": 0}}, "HSE06 against r²SCAN": {"on_each_member's_sign": {"agree": 2, "disagree": 0}, "on_each_pair's_order": {"agree": 1, "disagree": 0}, "mean_difference": -0.23, "mean_absolute_difference_as_percent_of_the_mean_size": 2.7, "mean_absolute_difference_in_changes_between_members_as_percent_of_their_mean_size": 260.0}}}, {"quantity": "the fall in the conductivity, as a mean over directions, at 300 K with 1e20 defects per cm³, in per cent", "methods_and_checks": ["Each value is from VASP's force constants in that method, our T-matrix for one defect, and phono3py's Boltzmann equation, with our own sum over the three lowest branches. HSE06 and PBEsol take part of their force constants from r²SCAN, so the three aren't independent. Scattering by free carriers is left out, and for dopants that give them the measured added resistivity is typically four times r²SCAN's. For other impurities r²SCAN's is typically off by a factor of 1.6, either way. Both missed our pass mark of 1.5. Defects nearly always lower the conductivity, so the tally of signs says little here."], "members": [{"member": "a charge of 0", "r²SCAN": 57.4, "HSE06": 58.4, "PBEsol": 56.6}, {"member": "a charge of −1", "note": "It's rough in HSE06, for a reason that its own record gives.", "r²SCAN": 57.1, "HSE06": 57.3}], "agreement": {"margin": 1.0, "all methods": {"on_each_member's_sign": {"agree": 2, "disagree": 0}, "on_each_pair's_order": {"agree": 0, "disagree": 0, "too_close_to_tell": 1}}, "HSE06 against r²SCAN": {"on_each_member's_sign": {"agree": 2, "disagree": 0}, "on_each_pair's_order": {"agree": 0, "disagree": 0, "too_close_to_tell": 1}, "mean_difference": 0.6, "mean_absolute_difference_as_percent_of_the_mean_size": 1.0, "mean_absolute_difference_in_changes_between_members_as_percent_of_their_mean_size": null}}}, {"quantity": "the guest's mean stiffness against being moved alone, as a change in per cent from that of the atom that it replaces", "methods_and_checks": ["Each value is from VASP's force constants in that method, our T-matrix for one defect, and phono3py's Boltzmann equation, with our own sum over the three lowest branches. HSE06 and PBEsol take part of their force constants from r²SCAN, so the three aren't independent. Scattering by free carriers is left out, and for dopants that give them the measured added resistivity is typically four times r²SCAN's. For other impurities r²SCAN's is typically off by a factor of 1.6, either way. Both missed our pass mark of 1.5."], "members": [{"member": "a charge of 0", "r²SCAN": -1.0, "HSE06": -6.0, "PBEsol": 2.0}, {"member": "a charge of −1", "note": "It's rough in HSE06, for a reason that its own record gives.", "r²SCAN": 14.0, "HSE06": 12.0}], "agreement": {"margin": 2.0, "all methods": {"on_each_member's_sign": {"agree": 1, "disagree": 0, "too_close_to_tell": 1}, "on_each_pair's_order": {"agree": 1, "disagree": 0}}, "HSE06 against r²SCAN": {"on_each_member's_sign": {"agree": 1, "disagree": 0, "too_close_to_tell": 1}, "on_each_pair's_order": {"agree": 1, "disagree": 0}, "mean_difference": -3.5, "mean_absolute_difference_as_percent_of_the_mean_size": 46.7, "mean_absolute_difference_in_changes_between_members_as_percent_of_their_mean_size": 20.0}}}]}